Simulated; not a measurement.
{"formula": "CrVS4", "space_group": "C2", "property": "magnetic ground state among collinear orders", "method": {"name": "r²SCAN+rVV10", "program": "dft", "known_error": "On insulators without a U in our tests, it told rightly whether a magnet has a net moment or is an antiferromagnet in 124 of 135, missed measured ordered moments by 0.4 μB on average, and gave an order to 9 of 22 that really have none. Its competing phases and elements may have used any of our builds. Put on one zero, their energies agreed within 0.13 meV per atom in nine of ten, but about one magnetic run in fifty ended in another state."}, "notes": ["The moments are spins alone, and a site's is that within a sphere whose radius is about 0.4 of its atom's shortest bond.", "A label such as S2 counts that element's sites, in the structure's order."], "caution": "Some of these results are doubtful; see the notes after them.", "structure": {"cell": {"a": 11.877, "b": 3.343, "c": 5.675, "beta": 99.74}, "sites": [["Cr", "2a", 0, 0, 0], ["V", "2b", 0, 0.3909, 0.5], ["S", "4c", 0.1152, 0.4951, 0.8668], ["S", "4c", 0.1217, 0.9711, 0.3765]], "relaxed_in": "r²SCAN+rVV10", "starting_structure": "a calculated one from the Alexandria database"}, "values": {"magnetic_order": "ferromagnetic", "kind_of_order_is_decided_in_this_method": false, "net_moment_μB_per_formula_unit": 3.0, "magnetisation_T": 0.31, "site_moments_μB": {"Cr": 2.5, "V": 0.45, "S2": -0.06, "S1": -0.08}, "list_of_orders_from_another_structure_or_filling": [{"order": "spins opposed in all of the Cr–Cr pairs at 3.28 Å, none at 5.66 Å and half at 6.19 Å (0.1 μB on V)", "energy_meV_per_magnetic_atom": -25}, {"order": "spins opposed in all of the Cr–Cr pairs at 3.28 Å, none at 5.66 Å and half at 6.19 Å (no moment on V)", "energy_meV_per_magnetic_atom": -25}, {"order": "spins opposed in half of the Cr–V pairs at 3.27 Å, none of the Cr–Cr pairs at 3.28 Å, all at 5.66 Å and none at 6.19 Å (0.2 μB on V)", "energy_meV_per_magnetic_atom": -15.5}, {"order": "parallel spins (0.6 μB on V)", "energy_meV_per_magnetic_atom": 0}]}, "ground_state": {"method": "r²SCAN+rVV10", "program": "dft", "energy_above_hull_meV_per_atom": 70}, "notes_on_the_results": {"notes": ["By their coarse meshes of k-points, the list's energies can be several meV off.", "The crystal's relaxation began in space group C2/m with 6 atoms in the primitive cell, and didn't keep that symmetry.", "The magnetic order is undecided, since an order that lay near or below parallel spins in rougher runs has no final run on this structure. The values are for the lowest that has one.", "This is the lowest state found from 20 collinear starts. The list's distances and energies, per Cr or V atom, are from rougher runs with fewer k-points, on the structure to which parallel spins first relaxed. With the two compared states relaxed and with the full k-points, the best other state lies 2.6 meV per Cr or V atom higher. The list leaves out further states, from −14.9 up.", "Parallel spins gain 63 meV per Cr or V atom by a distortion that changes the crystal's symmetry, to which an opposed order led.", "Another order, which lay 15.5 meV per Cr or V atom below parallel spins in the rougher runs, has no final run on this state's structure. So their lead may be smaller.", "The list is from before parallel spins gained 63 meV per Cr or V atom, so its differences hold much of that gain, and aren't couplings of the spins.", "Calculated moments can open a gap as narrow as this crystal's in one that is really a metal, as r²SCAN's do in TaSe₂, though a real gap may also be wider."]}}